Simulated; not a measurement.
{"series": "Loss of NEtMe from MCp2(NEtMe)2 as a radical, in the gas", "what_changes": "the central atom, M", "about": "These values are gathered from the members' own records, and the series may have further members that aren't given here. A pair of members is compared in the methods that have both. The methods disagree on it if two put it in opposite orders, each by more than any stated margin, and it's otherwise too close to tell if one is within that margin. Signs are counted likewise. A percentage is null where the mean size is within the margin. Agreement between methods doesn't show that they're right.", "quantities": [{"quantity": "the reaction's enthalpy at 298 K, in kJ/mol", "methods_and_checks": ["Single points, in Gaussian bases, on PBE0-D3(BJ) structures, with shared vibrational and spin–orbit terms. CCSD(T) is in a triple-zeta basis, with MP2's correction to quadruple zeta. A member may never have been made. The check that follows covers only the members that are marked as within it. On 30 measured transition metals' bond enthalpies (nearly all to F, Cl or methyl, and none of them to Zr or Hf), ωB97M-V is off by a mean of 18 kJ/mol (4.8%), and passes the marks that were set beforehand."], "members": [{"member": "TiCp2(NEtMe)2", "ωB97M-V": 164.2, "PBE0-D3(BJ)": 166.1, "r²SCAN-D4": 182.3, "ωB97M(2)": 205.8}, {"member": "ZrCp2(NEtMe)2", "ωB97M-V": 289.3, "PBE0-D3(BJ)": 273.6, "r²SCAN-D4": 268.2, "ωB97M(2)": 297.8}, {"member": "HfCp2(NEtMe)2", "ωB97M-V": 316.3, "PBE0-D3(BJ)": 296.2, "r²SCAN-D4": 288.4, "ωB97M(2)": 323.9}], "agreement": {"margin": 4.0, "all methods": {"on_each_member's_sign": {"agree": 3, "disagree": 0}, "on_each_pair's_order": {"agree": 3, "disagree": 0}}, "PBE0-D3(BJ) against ωB97M-V": {"on_each_member's_sign": {"agree": 3, "disagree": 0}, "on_each_pair's_order": {"agree": 3, "disagree": 0}, "mean_difference": -11.3, "mean_absolute_difference_as_percent_of_the_mean_size": 4.9, "mean_absolute_difference_in_changes_between_members_as_percent_of_their_mean_size": 14.5}, "r²SCAN-D4 against ωB97M-V": {"on_each_member's_sign": {"agree": 3, "disagree": 0}, "on_each_pair's_order": {"agree": 3, "disagree": 0}, "mean_difference": -10.3, "mean_absolute_difference_as_percent_of_the_mean_size": 8.7, "mean_absolute_difference_in_changes_between_members_as_percent_of_their_mean_size": 30.2}, "ωB97M(2) against ωB97M-V": {"on_each_member's_sign": {"agree": 3, "disagree": 0}, "on_each_pair's_order": {"agree": 3, "disagree": 0}, "mean_difference": 19.2, "mean_absolute_difference_as_percent_of_the_mean_size": 7.5, "mean_absolute_difference_in_changes_between_members_as_percent_of_their_mean_size": 22.4}}}, {"quantity": "the length of the bond that breaks, in Å", "methods_and_checks": ["Relaxed in PBE0-D3(BJ), in the DFT code. On 33 measured gas-phase bond lengths, PBE0-D3(BJ) is off by a mean of 0.009 Å (0.5%), and passes the marks that were set beforehand."], "members": [{"member": "TiCp2(NEtMe)2", "PBE0-D3(BJ)": 1.971}, {"member": "ZrCp2(NEtMe)2", "PBE0-D3(BJ)": 2.089}, {"member": "HfCp2(NEtMe)2", "PBE0-D3(BJ)": 2.077}]}]}